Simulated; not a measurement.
{"formula": "Li2CaSnF8", "space_group": "I-4", "property": "refractive index and optical absorption", "method": {"name": "r²SCAN by independent particles, moved to HSE06's gap, without excitons, local fields, phonons or spin–orbit coupling", "program": "dft", "known_error": "In our tests on 54 crystals with direct gaps over 1.2 eV, it missed the refractive index measured below the gap by 3% on average, while Abbe numbers were about a quarter too high, and absorption near the edge was often only half the measured."}, "notes": ["The onsets rest on HSE06's gap, which is too narrow in such halides, and leave out excitons, which lower a real edge and so take back part of that error. In our tests on five, that gap lay from 1.5 eV under the measured edge of absorption to 0.3 above it.", "The remaining notes are on the crystal's structure and ground state.", "The gap of a halide in r²SCAN is typically 25 to 35% too narrow, by our tests."], "structure": {"cell": {"a": 5.074, "c": 10.467}, "sites": [["Li", "2a", 0, 0, 0], ["Li", "2c", 0, 0.5, 0.25], ["Ca", "2b", 0, 0, 0.5], ["Sn", "2d", 0, 0.5, 0.75], ["F", "8g", 0.1478, 0.2872, 0.9105], ["F", "8g", 0.188, 0.7863, 0.3201]], "relaxed_in": "r²SCAN", "starting_structure": "a calculated one from the Open Quantum Materials Database"}, "values": {"refractive_index_at_long_wavelengths": 1.47, "electronic_permittivity": 2.16, "refractive_index_at_589_nm": 1.48, "refractive_index_at_589_nm_by_polarisation": {"across c": 1.47, "along c": 1.48}, "birefringence_at_long_wavelengths": 0.011, "birefringence_at_589_nm": 0.012, "abbe_number": 89, "onset_of_direct_absorption_at_1_per_μm_eV": 7.44, "onset_above_band_gap_eV": 0.2, "onset_of_direct_absorption_at_10_per_μm_eV": 7.76, "direct_absorption_at_589_nm_per_μm": 0, "efficiency_of_an_ideal_solar_cell_0.5_μm_thick_by_direct_absorption_percent": 0.0}, "ground_state": {"method": "r²SCAN", "program": "dft", "energy_above_hull_meV_per_atom": 42, "magnetic_order": "none"}, "notes_on_the_results": {"notes": ["Every transition is moved up by 1.45 eV, which makes the least direct gap 7.42 eV, as in HSE06. The band gap in HSE06 is 7.24 eV, and without phonons nothing is absorbed between the two.", "The transition across r²SCAN's least direct gap, at Γ, is weak: its Kane energy 2|p|²/m is 0.93 eV, as a mean over polarisations (1.4 across c and 0.00 along c). That is summed over the 2 transitions within about 0.03 eV of the lowest. The first transition at that point whose mean Kane energy is 1 eV or more lies 0.12 eV higher.", "The polarisations' onsets lie close together: their spread, from where one reaches 1 per μm to where all do, is 0.08 eV.", "Up to 14 eV, the mean ε₂, smoothed by 0.1 eV, has peaks of 1.1 at 8.5 eV, 3.3 at 11.4 eV and 2.3 at 13.6 eV."]}, "run_times": {"this_property": ["HSE06 single point with band energies (12 atoms, 4×4×4 k-mesh, bands at 1 k-point): 15 s on 16 vCPUs (Intel Xeon).", "r²SCAN single point with independent-particle optics (12 atoms, 128 k-points, 82 bands, k·p interpolation between the k-points): 29 s on 4 vCPUs (Intel Xeon).", "r²SCAN single point with independent-particle optics (12 atoms, 128 k-points, 1 k-point for the optics, 28 empty bands): 23 s on 4 vCPUs (Intel Xeon).", "Together these used 7.5 vCPU-minutes."]}}